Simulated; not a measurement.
{"formula": "CeIr3Si2", "space_group": "Imma", "property": "Mössbauer parameters", "of": {"nucleus": "193Ir"}, "method": {"name": "r²SCAN", "program": "dft", "known_error": "These runs use the DFT code's usual PAW data, as the ground state did."}, "notes": ["The hyperfine field rests on the calculated magnetic order, leaves out its orbital and dipolar parts, which can be as large, and isn't given as a value. It has hardly been tested at this nucleus, and may be several times off.", "Spin–orbit coupling is left out, which can move the gradients at and beside Ce and Ir. In our tests it moved some heavy elements' by next to nothing, and Bi's in Bi₂Se₃ by over half.", "The gradients are those of the magnetic state, whose order, uneven filling of the orbitals or slight distortion can give a site a gradient or an asymmetry that the structure's symmetry forbids.", "A range runs over a site's atoms, which the magnetic state makes differ.", "The remaining notes are on the crystal's structure and ground state.", "r²SCAN leaves the 4f electron of trivalent Ce at the Fermi level, which can make an insulator a metal. A partly filled 4f shell has several states in r²SCAN, and a calculation can end in one that is up to 0.1 eV per atom above the lowest.", "r²SCAN can give a metal moments that are too large, or that the real one lacks, and can choose the wrong order."], "caution": "The crystal's structure or ground state is in some doubt; see the notes after the results.", "values": {"sites": {"Ir1": {"isomer_shift_mm_per_s": -0.19, "quadrupole_splitting_mm_per_s": {"from": 1.46, "to": 1.53}, "Vzz_1e21_V_per_m2": {"from": 9.45, "to": 9.92}, "asymmetry": {"from": 0.05, "to": 0.08}, "Vzz_axis": "along a", "contact_hyperfine_field_T": null}, "Ir2": {"isomer_shift_mm_per_s": -0.26, "quadrupole_splitting_mm_per_s": -0.99, "Vzz_1e21_V_per_m2": -6.4, "asymmetry": 0.03, "Vzz_axis": "along a", "contact_hyperfine_field_T": null}}, "mean_isomer_shift_mm_per_s": -0.24}, "structure": {"cell": {"a": 7.176, "b": 9.754, "c": 5.615}, "sites": [["Ce", "4e", 0, 0.25, 0.7186], ["Ir", "4c", 0.25, 0.25, 0.25], ["Ir", "8f", 0.2813, 0, 0], ["Si", "8h", 0, 0.079, 0.2]], "relaxed_in": "r²SCAN", "starting_structure": "a measured one from the Crystallography Open Database"}, "ground_state": {"method": "r²SCAN", "program": "dft", "energy_above_hull_meV_per_atom": 27, "magnetic_order": "ferromagnetic", "kind_of_order_is_decided_in_this_method": false}, "notes_on_the_results": {"notes": ["The parameters are for atoms at rest. Velocities are for the γ ray of 73 keV. The splitting has the sign of eQVzz, for the ground level's tabulated quadrupole moment Q of +751 mb (Stone, IAEA, INDC(NDS)-0833, 2021). A site's number counts its element's sites in the structure's order.", "At Ir1 the calculation gives a contact hyperfine field of −4.7 to −3.8 T, counted as positive along the crystal's net spin moment.", "At Ir2 the calculation gives a contact hyperfine field of −3.2 T, counted as positive along the crystal's net spin moment.", "By Löwdin's projections in the DFT code, Ir1's d orbitals hold 8.10 electrons, and dxy + dx²−y² − (dxz + dyz)/2 − dz² is −0.12, with z along the axis of Vzz; Ir2's d orbitals hold 8.07 electrons, and dxy + dx²−y² − (dxz + dyz)/2 − dz² is −0.03, with z along the axis of Vzz. These counts move charge from anions to cations, so they compare only between sites with like neighbours, and to about 0.03 electron. A positive imbalance makes Vzz more positive, but uneven p orbitals, which aren't counted, often outweigh it.", "The isomer shift is against Ir metal, from the density at the nucleus by a straight line that is fitted to the measured shifts of 7 sites. So few sites make the known error itself unsure, and five of them are complex ions, which we calculated in salts of our own choice.", "The remaining notes are on the crystal's structure and ground state.", "Learned potentials relaxed some other structures of this formula and put them higher, and DFT didn't calculate them, so one may still be lower.", "The magnetic order is undecided, since the lowest states are too close to rank with confidence."]}, "run_times": {"this_property": ["r²SCAN single point with electric field gradients (24 atoms, 605 k-points, spin-polarised): 3.4 min on 16 vCPUs (Intel Xeon).", "r²SCAN single point with electric field gradients on a coarser k-mesh as a check (24 atoms, 256 k-points, spin-polarised): 3.5 min on 16 vCPUs (Intel Xeon).", "r²SCAN single point (24 atoms, 288 k-points, spin-polarised): 7.3 min on 16 vCPUs (AMD EPYC).", "Together these used 3.8 vCPU-hours."]}}